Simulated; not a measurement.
{"material": "amorphous SiO₂/largely crystalline HfO₂ with an oxide layer of 50% Ga and 50% Zr", "family": "dipole layers between amorphous silica and largely crystalline hafnia", "design": {"dopant": "Zr", "codopant": "Ga", "share": 50}, "added_cations_1e14_per_cm2": {"Ga": 3.63, "Zr": 3.63}, "method": "Learned potentials made this structure. NEP89 quenched the two films, and PET-MAD relaxed them, and then, with every mass set to 25 u, melted the middle of the stack at 5000 K, held it at 3200 K for 4.5 ps, cooled it to 1400 K in 9 ps and then to 100 K, and relaxed it. r²SCAN at 500 eV (PAW, Γ point, dipole correction) then relaxed it for up to 12 steps, towards 0.12 eV/Å. Atoms tagged 0 stayed where the potentials put them, and those tagged 2 moved as one body. The undoped stacks' and crystalline oxides' values were calculated beforehand in the DFT code, with the same PAW files. A threshold shift is the vacuum step of a blank, which is the same stack with a layer of HfO₂, less this stack's.", "check_against_measurements": "This method missed its check: for six elements, differences between mean shifts were 0.32 V off, where 0.25 was allowed and predicting no change gives 0.44. That supports a large change's direction, and not its size. The other quantities are unchecked. No measured shift was compared for Ga. No measured shift was compared for Zr.", "limits": "There is no silicon channel, gate metal or fixed charge, and the layer was put at the interface by hand. The potentials have no explicit long-range electrostatics. PET-MAD's energies favour large dipoles more than r²SCAN's do, so it probably exaggerates differences between layers. The slab's free faces can set its gap. The melt's height is fixed by an assumed volume for each oxide, which the added thickness mostly repeats.", "note": "This is one small glass. Its step scatters from glass to glass by 0.6 to 1.2 V, depending on the layer, so only the mean of many is a prediction. A state's shares are as the DFT code divides it among the atoms, and another division would give other shares.", "zero_of_the_shifts": "The blank only adds HfO₂ to HfO₂, which should shift nothing, yet its vacuum step lies 0.26 ± 0.05 V from that of the stack with no layer, for an unknown cause. So the zero of these shifts is unsure by about that much, and those from the blank were mostly more negative than the measured ones.", "threshold_shift_of_all_cells_V": {"mean": 0.006, "standard_error": 0.062, "cells": 125, "mean_from_the_stack_with_no_layer": 0.278}, "r2SCAN": {"vacuum_step_hafnia_less_silica_eV": -1.051, "slab_gap_eV": 3.895, "highest_filled_state_shares": {"O": 0.95, "Si": 0.0, "Hf": 0.05, "Zr": 0.0, "Ga": 0.0}, "lowest_empty_state_shares": {"O": 0.54, "Si": 0.02, "Hf": 0.13, "Zr": 0.08, "Ga": 0.24}, "threshold_shift_V": -1.335, "largest_force_left_eV_per_angstrom": 0.093, "dopants": {"Ga": {"effective_coordination_number": 3.68, "oxygen_bond_angstrom": 1.831, "share_of_its_oxygens_on_Si": 0.36, "share_of_its_oxygens_on_Hf": 0.43}, "Zr": {"effective_coordination_number": 4.21, "oxygen_bond_angstrom": 2.006, "share_of_its_oxygens_on_Si": 0.4, "share_of_its_oxygens_on_Hf": 0.27}}, "Si_O_Si_bridges": 42, "oxygens_on_one_Si": 12, "O_O_bonds": 0}, "structure_from_the_learned_potentials": {"cell_angstrom": [10.5, 10.5, 29.0], "elements": "O Si Si Si O O O Si O O O Si Si O Si O Si Si Si O Si O O Si O O O Si Si O O O O O Si O O Si O O Si O O O O Si O O Si O O O O Si O Si O O O Si Si O O Si O O O O O O O O Hf O O Hf O O O O Hf O O Hf Hf O Hf O O O Hf O Hf O O O O O Hf O Hf O O O Hf O O Hf O O Hf Hf O O Hf O O O O Hf Hf O O O O Hf O Hf O O Hf O O O Hf O O O Hf O Hf O O Hf Zr O Ga O O O O O Ga O O O Zr Zr Ga O O O O O Zr Ga", "tags": "1110001111100100011011100101100111000101100000110010101100000111001000012121221112122112221111122121211122121111212222112211112222121122222211211111111111111111111111", "positions_angstrom": [[4.838, 4.8, 12.343], [3.675, 4.598, 11.22], [6.336, 7.425, 9.197], [1.159, 3.825, 6.001], [6.919, 7.622, 6.016], [6.469, 1.469, 6.238], [2.631, 1.666, 12.672], [1.491, 2.839, 12.622], [1.713, 8.088, 11.171], [7.928, 10.048, 11.023], [5.428, 8.538, 9.966], [8.874, 3.632, 6.326], [10.361, 4.846, 8.501], [8.177, 7.59, 12.361], [3.841, 4.795, 5.804], [1.033, 4.197, 7.587], [7.846, 0.888, 6.915], [7.415, 0.816, 10.082], [4.686, 9.979, 9.972], [4.77, 3.497, 5.405], [9.616, 2.553, 10.574], [9.839, 1.198, 9.712], [10.048, 6.989, 16.966], [8.081, 8.376, 6.9], [1.217, 0.791, 8.237], [7.935, 9.876, 13.692], [1.856, 8.238, 7.418], [9.577, 5.951, 15.817], [0.398, 0.056, 9.354], [8.982, 2.022, 6.619], [10.392, 9.069, 8.87], [0.079, 2.46, 11.887], [4.317, 3.56, 14.795], [10.084, 3.943, 9.841], [2.26, 1.358, 7.135], [3.602, 4.779, 7.404], [3.718, 9.927, 8.628], [1.084, 9.376, 11.861], [2.317, 4.683, 5.212], [7.982, 2.252, 10.741], [8.461, 9.223, 12.326], [7.567, 8.204, 8.46], [1.594, 2.268, 5.986], [10.159, 4.002, 5.374], [4.715, 6.122, 5.483], [6.066, 3.047, 6.288], [3.11, 6.061, 10.811], [5.778, 0.694, 10.034], [0.318, 7.854, 7.894], [0.245, 6.421, 8.667], [1.251, 10.481, 10.718], [8.157, 9.908, 6.359], [3.932, 10.174, 11.412], [4.162, 3.597, 8.346], [2.003, 9.727, 13.144], [1.951, 6.631, 11.79], [7.372, 3.883, 5.764], [3.384, 2.216, 7.947], [7.768, 0.681, 8.501], [3.17, 9.232, 7.252], [5.41, 7.195, 6.493], [4.2, 3.84, 9.918], [6.716, 6.337, 10.301], [3.262, 0.194, 12.787], [5.585, 6.609, 8.008], [2.811, 0.039, 6.358], [2.598, 6.693, 13.328], [9.612, 7.793, 6.773], [8.996, 4.578, 7.649], [4.389, 8.449, 6.561], [5.712, 3.369, 7.86], [5.388, 5.704, 16.303], [4.124, 10.496, 23.359], [2.105, 5.265, 19.91], [5.596, 10.498, 21.974], [2.7, 0.021, 19.698], [2.831, 8.754, 23.732], [8.116, 6.996, 21.78], [8.218, 4.953, 12.614], [6.922, 8.665, 20.068], [2.882, 10.006, 16.161], [8.119, 3.497, 21.781], [9.79, 5.662, 19.335], [4.124, 3.497, 23.362], [6.708, 5.25, 22.266], [7.088, 3.286, 17.802], [1.012, 2.847, 15.96], [5.591, 6.998, 21.972], [0.025, 1.747, 23.782], [0.024, 8.748, 23.785], [5.684, 1.814, 18.536], [1.682, 3.564, 17.886], [0.803, 5.482, 18.152], [6.801, 1.492, 20.142], [4.628, 3.727, 18.658], [2.87, 10.498, 21.774], [5.272, 8.746, 23.787], [1.789, 10.204, 17.857], [9.376, 3.497, 23.362], [0.505, 5.938, 11.8], [1.457, 5.252, 22.26], [1.612, 1.748, 20.132], [1.724, 7.258, 18.188], [4.16, 9.092, 19.446], [1.461, 1.749, 22.259], [0.34, 7.0, 21.969], [4.7, 6.666, 18.803], [6.711, 1.747, 22.267], [1.129, 3.419, 14.073], [4.443, 1.064, 17.038], [5.715, 8.532, 18.132], [8.301, 6.942, 19.69], [5.596, 3.498, 21.975], [6.916, 5.416, 20.075], [1.46, 8.75, 22.258], [0.345, 10.499, 21.969], [0.022, 5.249, 23.785], [5.269, 5.248, 23.788], [1.672, 8.811, 20.208], [2.833, 3.288, 19.599], [9.374, 6.998, 23.362], [8.122, 10.491, 21.782], [6.726, 1.441, 15.521], [9.404, 8.759, 19.186], [1.48, 8.648, 15.714], [8.12, 10.445, 19.655], [2.868, 3.5, 21.778], [9.378, 10.495, 23.361], [8.082, 5.25, 23.736], [8.085, 1.75, 23.737], [0.232, 8.824, 17.637], [2.828, 5.253, 23.731], [4.067, 1.544, 19.685], [2.482, 5.74, 15.789], [6.709, 8.748, 22.265], [2.864, 7.007, 21.776], [0.343, 3.5, 21.97], [2.832, 1.75, 23.731], [4.121, 6.999, 23.36], [5.272, 1.747, 23.788], [3.036, 7.299, 19.695], [10.324, 6.481, 14.434], [8.082, 8.747, 23.738], [6.001, 5.174, 18.287], [4.13, 5.467, 14.66], [10.084, 9.22, 12.365], [9.513, 6.213, 12.716], [10.303, 4.635, 16.449], [6.738, 8.604, 16.09], [4.199, 0.101, 14.127], [7.16, 6.94, 17.996], [2.339, 1.418, 15.628], [1.592, 7.045, 14.879], [2.337, 3.929, 11.795], [9.217, 1.301, 18.77], [6.749, 10.434, 18.051], [7.788, 10.219, 15.63], [6.619, 5.935, 12.217], [8.682, 2.445, 17.508], [4.26, 8.79, 16.779], [8.057, 5.784, 15.463], [9.714, 2.073, 16.098], [9.481, 9.786, 16.498], [5.739, 6.715, 13.915], [4.803, 1.734, 15.226], [6.63, 6.881, 15.554]]}, "structure_after_r2SCAN": {"cell_angstrom": [10.5, 10.5, 29.0], "elements": "O Si Si Si O O O Si O O O Si Si O Si O Si Si Si O Si O O Si O O O Si Si O O O O O Si O O Si O O Si O O O O Si O O Si O O O O Si O Si O O O Si Si O O Si O O O O O O O O Hf O O Hf O O O O Hf O O Hf Hf O Hf O O O Hf O Hf O O O O O Hf O Hf O O O Hf O O Hf O O Hf Hf O O Hf O O O O Hf Hf O O O O Hf O Hf O O Hf O O O Hf O O O Hf O Hf O O Hf Zr O Ga O O O O O Ga O O O Zr Zr Ga O O O O O Zr Ga", "tags": "1110001111100100011011100101100111000101100000110010101100000111001000012121221112122112221111122121211122121111212222112211112222121122222211211111111111111111111111", "positions_angstrom": [[4.714, 4.816, 12.315], [3.573, 4.577, 11.188], [6.332, 7.426, 9.194], [1.159, 3.825, 6.001], [6.919, 7.622, 6.016], [6.469, 1.469, 6.238], [2.527, 1.606, 12.67], [1.41, 2.8, 12.616], [1.58, 8.05, 11.096], [7.88, 10.046, 11.007], [5.426, 8.539, 9.963], [8.874, 3.632, 6.326], [10.361, 4.846, 8.501], [8.076, 7.584, 12.332], [3.841, 4.795, 5.804], [1.033, 4.197, 7.587], [7.846, 0.888, 6.915], [7.381, 0.814, 10.07], [4.671, 9.972, 9.968], [4.77, 3.497, 5.405], [9.575, 2.547, 10.552], [9.822, 1.204, 9.683], [9.85, 6.958, 16.901], [8.081, 8.376, 6.9], [1.217, 0.791, 8.237], [7.834, 9.858, 13.669], [1.856, 8.238, 7.418], [9.421, 5.928, 15.732], [0.381, 0.062, 9.342], [8.982, 2.022, 6.619], [10.392, 9.069, 8.87], [0.002, 2.426, 11.881], [4.177, 3.521, 14.727], [10.072, 3.931, 9.829], [2.26, 1.358, 7.135], [3.602, 4.779, 7.404], [3.718, 9.927, 8.628], [0.998, 9.337, 11.825], [2.317, 4.683, 5.212], [7.946, 2.248, 10.713], [8.379, 9.209, 12.313], [7.567, 8.204, 8.46], [1.594, 2.268, 5.986], [10.159, 4.002, 5.374], [4.715, 6.122, 5.483], [6.066, 3.047, 6.288], [2.964, 6.006, 10.731], [5.747, 0.698, 10.021], [0.318, 7.854, 7.894], [0.245, 6.421, 8.667], [1.204, 10.474, 10.722], [8.157, 9.908, 6.359], [3.894, 10.153, 11.392], [4.162, 3.597, 8.346], [1.942, 9.645, 13.102], [1.815, 6.592, 11.713], [7.372, 3.883, 5.764], [3.384, 2.216, 7.947], [7.768, 0.681, 8.501], [3.17, 9.232, 7.252], [5.41, 7.195, 6.493], [4.169, 3.821, 9.916], [6.683, 6.325, 10.293], [3.179, 0.141, 12.754], [5.585, 6.609, 8.008], [2.811, 0.039, 6.358], [2.451, 6.667, 13.244], [9.612, 7.793, 6.773], [8.996, 4.578, 7.649], [4.389, 8.449, 6.561], [5.712, 3.369, 7.86], [5.22, 5.648, 16.255], [3.883, 10.44, 23.3], [1.864, 5.215, 19.857], [5.355, 10.441, 21.915], [2.473, -0.031, 19.644], [2.59, 8.697, 23.672], [7.875, 6.939, 21.721], [8.102, 4.926, 12.574], [6.686, 8.609, 20.012], [2.677, 9.972, 16.094], [7.879, 3.44, 21.722], [9.556, 5.623, 19.254], [3.883, 3.44, 23.303], [6.467, 5.193, 22.206], [6.872, 3.245, 17.767], [0.837, 2.802, 15.927], [5.35, 6.941, 21.913], [-0.216, 1.69, 23.723], [-0.216, 8.691, 23.725], [5.465, 1.774, 18.487], [1.49, 3.518, 17.821], [0.586, 5.436, 18.098], [6.558, 1.424, 20.091], [4.407, 3.684, 18.633], [2.63, 10.441, 21.714], [5.031, 8.689, 23.728], [1.601, 10.153, 17.794], [9.135, 3.44, 23.303], [0.372, 5.896, 11.719], [1.217, 5.195, 22.201], [1.381, 1.695, 20.07], [1.528, 7.194, 18.117], [3.925, 9.036, 19.385], [1.22, 1.692, 22.2], [0.099, 6.944, 21.91], [4.476, 6.618, 18.748], [6.47, 1.69, 22.208], [1.033, 3.404, 14.047], [4.261, 1.041, 16.963], [5.49, 8.482, 18.084], [8.067, 6.898, 19.635], [5.355, 3.441, 21.916], [6.688, 5.373, 20.019], [1.219, 8.693, 22.198], [0.104, 10.442, 21.909], [-0.218, 5.192, 23.726], [5.028, 5.192, 23.729], [1.428, 8.756, 20.133], [2.603, 3.231, 19.549], [9.133, 6.941, 23.302], [7.881, 10.434, 21.722], [6.59, 1.413, 15.518], [9.172, 8.709, 19.135], [1.289, 8.608, 15.649], [7.893, 10.39, 19.6], [2.628, 3.443, 21.719], [9.138, 10.438, 23.302], [7.841, 5.193, 23.676], [7.844, 1.693, 23.677], [0.038, 8.771, 17.622], [2.588, 5.197, 23.672], [3.83, 1.49, 19.603], [2.348, 5.721, 15.708], [6.468, 8.691, 22.206], [2.623, 6.95, 21.716], [0.102, 3.443, 21.91], [2.591, 1.694, 23.671], [3.88, 6.942, 23.301], [5.032, 1.69, 23.728], [2.812, 7.244, 19.641], [10.178, 6.478, 14.363], [7.841, 8.69, 23.679], [5.773, 5.118, 18.242], [3.988, 5.426, 14.595], [10.003, 9.198, 12.343], [9.394, 6.188, 12.649], [10.169, 4.622, 16.343], [6.547, 8.561, 16.043], [4.109, 0.05, 14.092], [6.946, 6.885, 17.928], [2.154, 1.378, 15.565], [1.45, 7.017, 14.806], [2.261, 3.868, 11.765], [8.988, 1.26, 18.742], [6.54, 10.381, 17.996], [7.615, 10.169, 15.614], [6.513, 5.925, 12.208], [8.451, 2.379, 17.458], [4.056, 8.766, 16.726], [7.903, 5.742, 15.381], [9.543, 2.048, 16.085], [9.31, 9.744, 16.469], [5.602, 6.698, 13.886], [4.677, 1.7, 15.167], [6.476, 6.83, 15.541]]}, "run_times": ["melt and quench of 2 cells with the learned potential PET-MAD, 64 runs (166 atoms): 2,154 to 4,766 s each on 4 vCPUs (AMD EPYC, Intel Xeon).", "r²SCAN relaxation, 128 runs (166 atoms): 99 to 749 s each on 16 vCPUs (AMD EPYC, Intel Xeon).", "HSE06 single point, 4 runs (166 atoms): 464 to 892 s each on 16 vCPUs (AMD EPYC, Intel Xeon)."]}